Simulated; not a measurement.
{"fragment": "SiClI", "formula": "SiClI", "face": "CsCl-type RuSi(110)", "about": "Part of a network of reactions for the thermal atomic layer deposition of RuSi on itself. The slab was cut from the crystal at rev-vdW-DF2's lattice (a = 2.931 Å), and is 6.3 Å thick, with its lowest 50% of atoms held and Ru and Si outermost. In rev-vdW-DF2 it had the lowest surface energy of 8 endings of 5 low-index faces that aren't polar, each in its smallest cell, at chemical potentials midway between those of the film's equilibria with its two neighbouring solids. In rev-vdW-DF2's tests of this slab with Cl, CO and an adatom, a finer k-mesh than the energies' moved an energy of adsorption by up to 0.03 eV (1.5%), a wider cell (where the site was the same) by 0.02 eV (1.1%), and more held layers by 0.04 eV (2.2%), where the percentages are of those energies' mean size. The film is taken to be this form of the crystal, though it may grow in another, or be amorphous.", "method": "Plane-wave PAW DFT. rev-vdW-DF2 made the structures and vibrations, from starts that learned potentials proposed, and r²SCAN+rVV10, optB88-vdW and RPBE are single points on those structures. optB88-vdW is close kin to rev-vdW-DF2, so their agreement shows little, and RPBE has no dispersion, so it binds large fragments too weakly. A star marks what is adsorbed. Each fragment is alone in its cell on a clean face, where a film that grows is crowded and rough. Energies are electronic, with no zero-point energy unless they say so. The slab is Ru32Si32, with its lowest 32 atoms held, in a cell of 0.97 nm² by 22.5 Å, with a dipole correction. Its k-mesh is 2×2 shifted for structures and 3×3 for energies, which are extrapolated from a Gaussian smearing of 0.2 eV. Each energy had a search for lower electronic states. rev-vdW-DF2's also tested for a magnet, and the other methods have spin only where it found one. Free molecules and solids were relaxed in rev-vdW-DF2 too, in cells and meshes of their own, and each method has one cutoff for them and the slab. Atoms count as bonded within 1.22 times the sum of their covalent radii plus 0.1 Å, and hollows of different stacking aren't told apart. Wavenumbers are with the slab held still, so by the reduced mass the stretch of a bond to one of its atoms is too low, by up to about half where that atom is much the lighter.", "search": "The learned potential PET-MAD relaxed 112 starts, which were made by docking it at random sites. It then tried 64 changes to the lowest. Another learned potential relaxed 144 more starts. DFT relaxed 5 of the proposed structures.", "known_errors": ["Against 9 binding energies of H, O and small molecules on Ru, Rh and Ir, derived from measurements, the mean absolute error was 0.33 eV (29% of the mean size) in rev-vdW-DF2, 0.49 (43%) in r²SCAN+rVV10, 0.33 (29%) in optB88-vdW and 0.29 (25%) in RPBE. In rev-vdW-DF2, all of them were too strong. RPBE's error is mostly that of NH₃ and two alkanes, which it binds too weakly or not at all. In rev-vdW-DF2, 7 differences between them of over 0.2 eV (0.61 on average) were 25% off, and 100% had the right sign. So rev-vdW-DF2 missed our pass mark (0.2 eV and 25%, with differences under 50% off and 85% right in sign). Trends between faces are barely tested. No measured case had a halogen, a precursor or a large ligand, or was on Mo or a compound.", "A random 75 early fragments were searched again, about three times as hard and from another seed. In rev-vdW-DF2 that found a state over 0.1 eV lower (3% of a mean formation energy) in 6 of them, by at most 0.8 eV. The larger ones among them had had about 50 to 65 starts on PET-MAD, where later ones have 112."], "first_starts_that_became_something_else_on_PET-MAD": {"SiCl* + I*": 58, "Cl* + I* + Si*": 1}, "formation_energy_eV": {"reaction": "HCl(g) + SiH4(g) + HI(g) → SiClI* + 3 H2(g)", "rev-vdW-DF2": -2.76, "r²SCAN+rVV10": -2.82, "optB88-vdW": -2.74, "RPBE": -1.86, "range": "0.96 eV, 38% of their mean size (0.08 eV without RPBE)", "signs": "agree"}, "in_rev-vdW-DF2": {"bonded": "Si to 2 Ru and 2 Si", "bonds_to_the_slab_Å": {"Si2–Ru(s)": [2.42, 2.42], "Si2–Si(s)": [2.89, 2.93]}, "own_bonds_Å": {"Cl1–Si2": 2.1, "Si2–I3": 2.52}, "bader_charge_e": 0.11, "bader_charges_e": {"Cl1": -0.73, "Si2": 1.26, "I3": -0.42}, "work_function_eV": {"clean": 5.14, "with_it": 5.45}, "d_band_centre_of_the_bonded_atoms_when_clean_eV": -1.33, "largest_move_of_a_slab_atom_Å": 0.11, "wavenumbers_cm-1": "24 26 60 74 120 175 190 354 493", "poses_and_their_eV_above_it_on_the_structures_mesh": [["Si to 2 Ru and 2 Si", 0.0], ["Si to 1 Ru; I to 1 Ru", 0.16], ["Si to 2 Ru and 1 Si; I to 1 Ru", 0.19]], "structure_Å": "Cl1 0.00 0.00 3.26; Si2 1.29 -0.91 1.88; I3 2.91 -2.06 3.42; Si(s) -0.49 0.35 -0.08; Si(s) 3.01 -2.13 -0.09; Ru(s) 0.43 -2.07 -0.06; Ru(s) 2.10 0.29 -0.06"}, "run_times": ["a search for a fragment's poses with the learned potential PET-MAD (67 atoms): 311 s on 16 vCPUs (Intel Xeon).", "relaxations with a learned potential, and not DFT (67 atoms): 5 s on one shared H100.", "rev-vdW-DF2 relaxation of a slab, 6 runs (64 to 67 atoms): 22 to 286 s each on 16 vCPUs (AMD EPYC, Intel Xeon).", "rev-vdW-DF2 single point on a slab, with a search for lower electronic states, 3 runs (64 to 67 atoms): 13 to 149 s each on 16 vCPUs (AMD EPYC).", "r²SCAN+rVV10 single point on a slab, with a search for lower electronic states, 2 runs (64 to 67 atoms): 57 to 165 s each on 16 vCPUs (AMD EPYC, Intel Xeon).", "optB88-vdW single point on a slab, with a search for lower electronic states, 2 runs (64 to 67 atoms): 25 to 75 s each on 16 vCPUs (AMD EPYC, Intel Xeon).", "RPBE single point on a slab, with a search for lower electronic states, 2 runs (64 to 67 atoms): 15 to 74 s each on 16 vCPUs (AMD EPYC, Intel Xeon).", "rev-vdW-DF2 force constants of an adsorbate by finite differences in the DFT code (67 atoms): 148 s on 16 vCPUs (AMD EPYC)."]}